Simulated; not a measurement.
{"formula": "Mg5Al(OH)13·4H2O", "space_group": "P1", "property": "refractive index and optical absorption", "method": {"name": "r²SCAN+rVV10 by independent particles, moved to HSE06's gap, without excitons, local fields, phonons or spin–orbit coupling", "program": "dft", "known_error": "In our tests on 54 crystals with direct gaps over 1.2 eV, it missed the refractive index measured below the gap by 3% on average, while Abbe numbers were about a quarter too high, and absorption near the edge was often only half the measured."}, "notes": ["Local fields would lower the index and the absorption most for light polarised perpendicular to its layers. In our tests on four layered semiconductors, that index less the one within the layers was 0.2 to 0.6 too high, so a large birefringence may be half the real one, and a small one many times too small or of the wrong sign.", "The remaining notes are on the crystal's structure and ground state.", "The gap in r²SCAN+rVV10 is typically 20 to 30% too narrow, by our tests."], "structure": {"cell": {"a": 3.05, "b": 7.621, "c": 16.033, "alpha": 91.52, "beta": 90.14, "gamma": 100.63}, "sites": [["Mg", "1a", 0, 0, 0], ["Mg", "1a", 0.0122, 0.0109, 0.6684], ["Mg", "1a", 0.4958, 0.979, 0.5], ["Mg", "1a", 0.5078, 0.0105, 0.8367], ["Mg", "1a", 0.9915, 0.9742, 0.3324], ["Al", "1a", 0.4912, 0.9839, 0.1657], ["O", "1a", 0.0578, 0.1119, 0.218], ["O", "1a", 0.0633, 0.1258, 0.5516], ["O", "1a", 0.1021, 0.5173, 0.7815], ["O", "1a", 0.071, 0.1492, 0.8962], ["O", "1a", 0.4552, 0.4773, 0.2465], ["O", "1a", 0.4324, 0.8496, 0.2632], ["O", "1a", 0.4398, 0.8627, 0.6135], ["O", "1a", 0.4377, 0.8663, 0.9464], ["O", "1a", 0.5108, 0.459, 0.6267], ["O", "1a", 0.5314, 0.5014, 0.9396], ["O", "1a", 0.5532, 0.1235, 0.0718], ["O", "1a", 0.5561, 0.1136, 0.3855], ["O", "1a", 0.5936, 0.169, 0.7208], ["O", "1a", 0.7184, 0.4986, 0.0966], ["O", "1a", 0.9282, 0.8588, 0.1167], ["O", "1a", 0.9278, 0.8356, 0.4393], ["O", "1a", 0.9468, 0.8805, 0.7777], ["H", "1a", 0.148, 0.2529, 0.5488], ["H", "1a", 0.1485, 0.2409, 0.2248], ["H", "1a", 0.1999, 0.2731, 0.9067], ["H", "1a", 0.2872, 0.5174, 0.732], ["H", "1a", 0.3141, 0.5253, 0.8272], ["H", "1a", 0.4137, 0.7211, 0.2568], ["H", "1a", 0.4237, 0.7396, 0.6261], ["H", "1a", 0.439, 0.74, 0.9417], ["H", "1a", 0.5291, 0.3428, 0.6526], ["H", "1a", 0.5651, 0.4864, 0.1852], ["H", "1a", 0.5904, 0.5006, 0.0022], ["H", "1a", 0.5954, 0.2531, 0.0803], ["H", "1a", 0.6071, 0.2409, 0.3911], ["H", "1a", 0.7291, 0.4715, 0.276], ["H", "1a", 0.7479, 0.273, 0.7518], ["H", "1a", 0.8181, 0.5081, 0.614], ["H", "1a", 0.82, 0.4943, 0.9164], ["H", "1a", 0.853, 0.7268, 0.1093], ["H", "1a", 0.8668, 0.7084, 0.4431], ["H", "1a", 0.9489, 0.7542, 0.778], ["H", "1a", 1.0291, 0.4871, 0.0957]], "relaxed_in": "r²SCAN+rVV10", "starting_structure": "a calculated one from the Alexandria database"}, "values": {"refractive_index_at_long_wavelengths": 1.49, "electronic_permittivity": 2.23, "refractive_index_at_589_nm": 1.5, "refractive_index_at_589_nm_by_polarisation": {"at 3° from a": 1.49, "nearly perpendicular to the ab plane": 1.5, "nearly perpendicular to the ac plane": 1.52}, "birefringence_at_long_wavelengths": 0.032, "birefringence_at_589_nm": 0.032, "abbe_number": 73, "onset_of_direct_absorption_at_1_per_μm_eV": 5.28, "onset_above_band_gap_eV": 0.32, "onset_of_direct_absorption_at_10_per_μm_eV": 8.2, "direct_absorption_at_589_nm_per_μm": 0, "efficiency_of_an_ideal_solar_cell_0.5_μm_thick_by_direct_absorption_percent": 0.0}, "ground_state": {"method": "r²SCAN+rVV10", "program": "dft", "energy_above_hull_meV_per_atom": 24, "magnetic_order": "none"}, "notes_on_the_results": {"notes": ["Every transition is moved up by 1.23 eV, which makes the least direct gap 4.96 eV, as in HSE06. That is also its band gap.", "The transition across r²SCAN+rVV10's least direct gap, at Γ, is weak: its Kane energy 2|p|²/m is 0.17 eV, as a mean over polarisations. No transition at that point up to 3.0 eV higher has a mean Kane energy of 1 eV.", "Direct absorption that is under 1 per μm, but can still matter in a thick piece, begins at the least direct gap of 4.96 eV.", "Some polarisation reaches 1 per μm at 5.01 eV, and at 6.53 eV all of them do, a spread of 1.53 eV. The first polarisation lies at 7° from a and the last nearly perpendicular to the ac plane, 89° apart. In between, the strongest absorption falls back to 1.3 per μm, at 5.18 eV.", "The onsets share the error of HSE06's gap. In our tests on crystals other than halides to which it gave 4 to 6 eV, HSE06 missed 14 measured band gaps by 0.4 eV on average, nearly always too narrow, and 28 edges of absorption by as much, either way."]}, "run_times": {"this_property": ["HSE06 single point with band energies (44 atoms, 18 k-points, bands at 3 k-points): 43 s on 16 vCPUs (Intel Xeon).", "r²SCAN+rVV10 single point with independent-particle optics (44 atoms, 48 k-points, 24-point k-mesh for the optics, 185 bands, k·p interpolation between the k-points): 74 s on 16 vCPUs (Intel Xeon).", "r²SCAN+rVV10 single point with independent-particle optics (44 atoms, 48 k-points, 1 k-point for the optics, 63 empty bands): 26 s on 16 vCPUs (Intel Xeon).", "Together these used 38 vCPU-minutes."]}}